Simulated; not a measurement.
{"formula": "Ba3CrN4", "space_group": "Pnma", "property": "spin–orbit splittings at the band edges", "method": {"name": "r²SCAN with spin–orbit coupling", "program": "dft", "known_error": "In our tests on 11 semiconductors with no atom heavier than tellurium, r²SCAN's split-off energies were typically 5% under the measured ones (in Carrier and Wei, arXiv:cond-mat/0403409), while its gaps are usually too narrow, and its spin splittings have had only one test against measurement (Sakano et al., arXiv:1205.3005)."}, "notes": ["The bands, and so the gap, were made self-consistent with spin–orbit coupling, with no atom moved.", "The crystal has an inversion, which with time reversal keeps every level twofold, so no band's spins are split.", "The remaining notes are on the crystal's structure and ground state.", "The gap in r²SCAN is typically 20 to 30% too narrow, by our tests."], "structure": {"cell": {"a": 7.75, "b": 9.554, "c": 7.903}, "sites": [["Ba", "4c", 0.1542, 0.25, 0.0813], ["Ba", "8d", 0.0493, 0.5451, 0.2829], ["Cr", "4c", 0.2212, 0.25, 0.516], ["N", "4c", 0.014, 0.25, 0.4343], ["N", "4c", 0.2083, 0.25, 0.7381], ["N", "8d", 0.1698, 0.5986, 0.9558]], "relaxed_in": "r²SCAN", "starting_structure": "a calculated one from the Alexandria database"}, "values": {"r²SCAN_gap_without_the_coupling_eV": 1.91, "r²SCAN_gap_with_the_coupling_eV": 1.91, "valence_top_at": "Γ", "conduction_bottom_at": "Γ", "valence_spin_splitting_meV": 0, "valence_spin_splitting_coefficient_α_eV_Å": 0, "conduction_spin_splitting_meV": 0, "conduction_spin_splitting_coefficient_α_eV_Å": 0}, "ground_state": {"method": "r²SCAN", "program": "dft", "energy_above_hull_meV_per_atom": 27, "magnetic_order": "none"}, "notes_on_the_results": {"notes": ["Without the coupling, neither edge is a threefold level that lies clear of the other bands, so no split-off energy is given.", "The remaining notes are on the crystal's structure and ground state.", "The crystal lies 27 meV per atom above another structure of this formula, one built by analogy with a form of Sr₃CrN₄, in space group Pbca."]}, "run_times": {"this_property": ["r²SCAN+SOC single point with band energies (32 atoms, 3×3×3 k-mesh, with a search for the band edges over many further k-points): 47 s on 16 vCPUs (AMD EPYC)."]}}